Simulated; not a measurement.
{"material": "amorphous SiO₂/largely crystalline HfO₂ with an oxide layer of 75% Y and 25% B", "family": "dipole layers between amorphous silica and largely crystalline hafnia", "design": {"dopant": "Y", "codopant": "B", "share": 25}, "added_cations_1e14_per_cm2": {"B": 1.81, "Y": 5.44}, "method": "Learned potentials made this structure. NEP89 quenched the two films, and PET-MAD relaxed them, and then, with every mass set to 25 u, melted the middle of the stack at 5000 K, held it at 3200 K for 4.5 ps, cooled it to 1400 K in 9 ps and then to 100 K, and relaxed it. r²SCAN at 500 eV (PAW, Γ point, dipole correction) then relaxed it for up to 12 steps, towards 0.12 eV/Å. Atoms tagged 0 stayed where the potentials put them, and those tagged 2 moved as one body. The undoped stacks' and crystalline oxides' values were calculated beforehand in the DFT code, with the same PAW files. A threshold shift is the vacuum step of a blank, which is the same stack with a layer of HfO₂, less this stack's.", "check_against_measurements": "This method missed its check: for six elements, differences between mean shifts were 0.32 V off, where 0.25 was allowed and predicting no change gives 0.44. That supports a large change's direction, and not its size. The other quantities are unchecked. No measured shift was compared for B. Measured with Y alone, in other stacks: −0.14 V for 0.1 nm of its oxide, and −0.22 V for 0.7 nm (Zheng et al., IEEE Transactions on Electron Devices, 2022).", "limits": "There is no silicon channel, gate metal or fixed charge, and the layer was put at the interface by hand. The potentials have no explicit long-range electrostatics. PET-MAD's energies favour large dipoles more than r²SCAN's do, so it probably exaggerates differences between layers. The slab's free faces can set its gap. The melt's height is fixed by an assumed volume for each oxide, which the added thickness mostly repeats.", "note": "This is one small glass. Its step scatters from glass to glass by 0.6 to 1.2 V, depending on the layer, so only the mean of many is a prediction. A state's shares are as the DFT code divides it among the atoms, and another division would give other shares.", "zero_of_the_shifts": "The blank only adds HfO₂ to HfO₂, which should shift nothing, yet its vacuum step lies 0.26 ± 0.05 V from that of the stack with no layer, for an unknown cause. So the zero of these shifts is unsure by about that much, and those from the blank were mostly more negative than the measured ones.", "threshold_shift_of_all_cells_V": {"mean": -0.289, "standard_error": 0.069, "cells": 127, "mean_from_the_stack_with_no_layer": -0.021}, "r2SCAN": {"vacuum_step_hafnia_less_silica_eV": -1.057, "slab_gap_eV": 4.36, "highest_filled_state_shares": {"O": 0.94, "Si": 0.0, "Hf": 0.04, "Y": 0.01, "B": 0.0}, "lowest_empty_state_shares": {"O": 0.38, "Si": 0.0, "Hf": 0.62, "Y": 0.0, "B": 0.0}, "threshold_shift_V": 0.29, "largest_force_left_eV_per_angstrom": 0.096, "dopants": {"B": {"effective_coordination_number": 3.0, "oxygen_bond_angstrom": 1.371, "share_of_its_oxygens_on_Si": 0.33, "share_of_its_oxygens_on_Hf": 0.5}, "Y": {"effective_coordination_number": 5.01, "oxygen_bond_angstrom": 2.257, "share_of_its_oxygens_on_Si": 0.39, "share_of_its_oxygens_on_Hf": 0.52}}, "Si_O_Si_bridges": 44, "oxygens_on_one_Si": 8, "O_O_bonds": 0}, "structure_from_the_learned_potentials": {"cell_angstrom": [10.5, 10.5, 29.0], "elements": "O Si Si O O Si Si O O Si O O O O O O Si Si O O O O O Si O O O O O Si O O Si Si Si O O O O O Si O Si O O Si O Si O O O O O O Si Si Si O Si O Si O O O O O Si Si Si O O O O O Hf O O O O O Hf O Hf O Hf O O O O Hf O O O O O Hf O Hf Hf O Hf O O Hf Hf O O O O Hf O O Hf O O Hf Hf O Hf Hf O Hf Hf O O O Hf O O O O Hf O Hf O O Hf Hf O O O O O O O O O Y O O O O O B O Y O O B Y Y Y O Y", "tags": "10001001011011011111001100001111101001110010110010011001110010110010011122221221212122121122222112222121121211221221121211111121211221122211111111111111111111111111", "positions_angstrom": [[0.86, 2.908, 10.63], [0.858, 0.258, 6.474], [0.683, 7.931, 6.127], [0.767, 7.976, 7.757], [4.304, 2.428, 12.455], [5.648, 7.048, 6.381], [1.409, 3.101, 6.54], [3.679, 6.878, 12.376], [6.904, 7.275, 5.329], [2.472, 0.157, 10.881], [10.236, 9.008, 12.386], [8.52, 2.298, 8.002], [2.92, 1.4, 9.917], [3.722, 10.37, 11.931], [2.857, 6.079, 7.846], [1.328, 0.662, 11.856], [2.257, 6.017, 12.065], [4.882, 0.927, 12.477], [8.78, 6.766, 12.365], [2.083, 9.295, 10.032], [10.346, 3.455, 6.281], [1.143, 9.414, 5.593], [2.5, 2.49, 14.378], [9.47, 9.703, 11.104], [4.306, 6.373, 5.725], [8.108, 4.556, 6.78], [7.948, 8.412, 7.414], [8.141, 2.042, 5.529], [7.941, 9.208, 11.28], [8.388, 3.482, 9.287], [6.58, 7.745, 13.881], [2.03, 6.134, 10.46], [5.025, 6.871, 11.359], [8.178, 8.204, 5.793], [6.448, 9.615, 10.913], [1.36, 10.481, 7.997], [1.685, 6.778, 5.599], [9.466, 0.789, 11.069], [6.236, 9.524, 9.345], [0.991, 6.698, 12.781], [8.206, 0.493, 6.082], [6.148, 6.028, 7.529], [10.077, 2.26, 11.461], [6.993, 0.261, 7.177], [2.557, 4.51, 12.57], [10.085, 7.491, 12.995], [1.627, 2.932, 8.127], [8.802, 3.104, 6.606], [10.022, 9.16, 9.686], [5.395, 8.51, 7.11], [6.852, 3.969, 9.032], [8.838, 3.119, 10.767], [4.54, 6.348, 9.917], [9.749, 0.4, 6.597], [2.838, 5.842, 6.252], [2.146, 2.803, 9.636], [7.33, 6.508, 13.114], [6.273, 6.03, 11.926], [6.639, 9.308, 7.846], [1.596, 1.596, 5.906], [3.427, 3.423, 13.431], [2.412, 4.269, 5.967], [5.432, 8.453, 11.484], [6.1, 0.602, 11.445], [9.667, 7.594, 5.603], [8.064, 9.692, 5.088], [3.16, 5.625, 9.384], [0.899, 9.18, 8.848], [7.376, 5.182, 8.098], [8.837, 5.117, 8.987], [0.768, 1.352, 16.042], [3.229, 4.033, 9.684], [4.632, 6.576, 22.101], [4.302, 8.325, 23.912], [3.153, 10.075, 23.486], [7.111, 4.826, 23.866], [0.791, 2.7, 18.173], [9.555, 8.328, 23.909], [7.154, 10.079, 21.906], [1.725, 4.409, 16.523], [0.49, 1.326, 22.379], [8.463, 4.949, 19.487], [5.746, 4.825, 22.387], [7.564, 5.436, 14.296], [3.156, 3.075, 23.483], [1.859, 4.831, 23.862], [5.483, 4.919, 16.27], [7.159, 6.57, 21.904], [6.074, 3.057, 18.323], [7.04, 9.917, 19.591], [4.63, 3.076, 22.093], [4.628, 10.078, 22.101], [9.881, 6.579, 22.096], [1.857, 1.326, 23.852], [9.554, 4.831, 23.912], [1.998, 10.2, 19.73], [0.538, 10.201, 18.301], [8.41, 6.576, 23.489], [5.744, 1.328, 22.391], [9.552, 1.321, 23.907], [8.408, 3.077, 23.494], [0.431, 8.453, 16.43], [1.904, 3.08, 21.9], [1.95, 2.862, 19.873], [4.972, 4.851, 18.309], [7.16, 3.076, 21.908], [8.55, 10.079, 18.147], [9.88, 3.08, 22.104], [0.753, 1.313, 20.348], [9.724, 1.186, 17.532], [9.874, 10.076, 22.091], [7.113, 8.325, 23.858], [0.211, 4.665, 17.759], [1.904, 10.073, 21.899], [1.908, 6.575, 21.899], [7.442, 3.221, 19.791], [7.268, 6.553, 19.828], [4.299, 1.33, 23.912], [2.371, 2.514, 16.583], [3.156, 6.575, 23.487], [3.352, 1.273, 20.202], [4.647, 1.481, 18.623], [1.929, 6.748, 19.737], [5.97, 8.354, 20.261], [3.42, 3.255, 18.47], [8.785, 2.116, 18.997], [0.495, 4.83, 22.385], [3.441, 5.861, 18.93], [1.861, 8.328, 23.856], [8.751, 7.636, 16.7], [0.648, 8.436, 20.266], [8.408, 10.075, 23.488], [7.11, 1.33, 23.867], [9.946, 8.51, 18.413], [5.885, 10.485, 17.964], [4.301, 4.821, 23.906], [0.494, 8.329, 22.381], [5.742, 8.327, 22.387], [1.048, 4.734, 20.085], [2.779, 8.471, 18.927], [5.891, 4.854, 20.235], [6.171, 1.26, 20.228], [4.639, 8.211, 15.883], [0.456, 6.623, 18.341], [2.911, 0.484, 17.886], [9.322, 4.289, 16.507], [8.442, 8.15, 19.707], [8.615, 3.412, 14.747], [9.761, 7.594, 14.549], [8.443, 1.465, 15.945], [6.241, 6.473, 18.137], [5.34, 0.326, 13.917], [2.526, 9.66, 14.603], [5.472, 4.051, 15.193], [4.378, 1.945, 16.491], [1.122, 0.712, 13.99], [6.41, 3.077, 14.979], [4.454, 4.307, 14.297], [9.832, 7.876, 15.876], [2.699, 9.085, 16.737], [6.243, 1.05, 15.891], [6.585, 6.924, 16.006], [10.029, 2.457, 13.075], [4.375, 8.758, 13.848]]}, "structure_after_r2SCAN": {"cell_angstrom": [10.5, 10.5, 29.0], "elements": "O Si Si O O Si Si O O Si O O O O O O Si Si O O O O O Si O O O O O Si O O Si Si Si O O O O O Si O Si O O Si O Si O O O O O O Si Si Si O Si O Si O O O O O Si Si Si O O O O O Hf O O O O O Hf O Hf O Hf O O O O Hf O O O O O Hf O Hf Hf O Hf O O Hf Hf O O O O Hf O O Hf O O Hf Hf O Hf Hf O Hf Hf O O O Hf O O O O Hf O Hf O O Hf Hf O O O O O O O O O Y O O O O O B O Y O O B Y Y Y O Y", "tags": "10001001011011011111001100001111101001110010110010011001110010110010011122221221212122121122222112222121121211221221121211111121211221122211111111111111111111111111", "positions_angstrom": [[0.843, 2.845, 10.615], [0.858, 0.258, 6.474], [0.683, 7.931, 6.127], [0.767, 7.976, 7.757], [4.297, 2.342, 12.436], [5.648, 7.048, 6.381], [1.409, 3.101, 6.54], [3.683, 6.774, 12.368], [6.904, 7.275, 5.329], [2.468, 0.115, 10.877], [10.251, 8.897, 12.334], [8.52, 2.298, 8.002], [2.909, 1.36, 9.914], [3.719, 10.295, 11.907], [2.857, 6.079, 7.846], [1.318, 0.606, 11.852], [2.256, 5.92, 12.054], [4.874, 0.841, 12.474], [8.778, 6.663, 12.351], [2.076, 9.26, 10.022], [10.346, 3.455, 6.281], [1.143, 9.414, 5.593], [2.485, 2.399, 14.361], [9.458, 9.635, 11.098], [4.306, 6.373, 5.725], [8.108, 4.556, 6.78], [7.948, 8.412, 7.414], [8.141, 2.042, 5.529], [7.94, 9.111, 11.281], [8.386, 3.483, 9.294], [6.575, 7.654, 13.847], [2.024, 6.079, 10.453], [5.027, 6.782, 11.351], [8.178, 8.204, 5.793], [6.45, 9.533, 10.919], [1.36, 10.481, 7.997], [1.685, 6.778, 5.599], [9.429, 0.723, 11.125], [6.248, 9.508, 9.347], [0.984, 6.583, 12.779], [8.206, 0.493, 6.082], [6.148, 6.028, 7.529], [10.067, 2.199, 11.462], [6.993, 0.261, 7.177], [2.539, 4.405, 12.542], [10.085, 7.393, 12.966], [1.627, 2.932, 8.127], [8.802, 3.104, 6.606], [10.006, 9.167, 9.654], [5.395, 8.51, 7.11], [6.852, 3.969, 9.032], [8.833, 3.061, 10.755], [4.542, 6.28, 9.905], [9.749, 0.4, 6.597], [2.838, 5.842, 6.252], [2.14, 2.763, 9.634], [7.325, 6.41, 13.096], [6.272, 5.93, 11.905], [6.639, 9.308, 7.846], [1.596, 1.596, 5.906], [3.412, 3.327, 13.413], [2.412, 4.269, 5.967], [5.43, 8.366, 11.461], [6.11, 0.516, 11.467], [9.667, 7.594, 5.603], [8.064, 9.692, 5.088], [3.153, 5.583, 9.374], [0.899, 9.18, 8.848], [7.376, 5.182, 8.098], [8.829, 5.12, 8.996], [0.738, 1.288, 16.012], [3.225, 3.991, 9.678], [4.622, 6.53, 22.068], [4.292, 8.28, 23.879], [3.144, 10.03, 23.453], [7.101, 4.78, 23.832], [0.758, 2.641, 18.147], [9.545, 8.283, 23.876], [7.144, 10.034, 21.873], [1.687, 4.352, 16.514], [0.48, 1.28, 22.346], [8.431, 4.9, 19.453], [5.736, 4.78, 22.354], [7.55, 5.344, 14.282], [3.146, 3.03, 23.45], [1.849, 4.786, 23.829], [5.457, 4.847, 16.237], [7.15, 6.524, 21.871], [6.042, 3.006, 18.294], [7.019, 9.866, 19.555], [4.62, 3.03, 22.06], [4.618, 10.033, 22.068], [9.871, 6.534, 22.063], [1.847, 1.28, 23.819], [9.544, 4.786, 23.879], [1.969, 10.155, 19.697], [0.502, 10.153, 18.277], [8.4, 6.531, 23.456], [5.735, 1.282, 22.358], [9.542, 1.276, 23.874], [8.398, 3.031, 23.461], [0.424, 8.414, 16.397], [1.894, 3.034, 21.866], [1.922, 2.817, 19.846], [4.941, 4.799, 18.273], [7.15, 3.031, 21.875], [8.523, 10.03, 18.114], [9.87, 3.034, 22.071], [0.727, 1.266, 20.31], [9.7, 1.135, 17.514], [9.864, 10.03, 22.058], [7.103, 8.28, 23.825], [0.17, 4.608, 17.747], [1.894, 10.028, 21.866], [1.899, 6.53, 21.866], [7.409, 3.171, 19.76], [7.236, 6.5, 19.793], [4.289, 1.285, 23.879], [2.339, 2.456, 16.567], [3.146, 6.529, 23.454], [3.324, 1.229, 20.175], [4.624, 1.435, 18.603], [1.894, 6.693, 19.708], [5.953, 8.311, 20.221], [3.392, 3.202, 18.439], [8.752, 2.071, 18.972], [0.485, 4.784, 22.352], [3.408, 5.802, 18.909], [1.851, 8.282, 23.823], [8.743, 7.587, 16.655], [0.62, 8.385, 20.231], [8.398, 10.03, 23.455], [7.1, 1.285, 23.834], [9.927, 8.457, 18.38], [5.852, 10.432, 17.938], [4.291, 4.776, 23.874], [0.484, 8.284, 22.348], [5.732, 8.282, 22.354], [1.012, 4.685, 20.051], [2.735, 8.417, 18.894], [5.861, 4.806, 20.196], [6.145, 1.215, 20.198], [4.661, 8.164, 15.862], [0.438, 6.569, 18.298], [2.883, 0.43, 17.858], [9.282, 4.232, 16.5], [8.412, 8.087, 19.654], [8.608, 3.334, 14.735], [9.772, 7.54, 14.515], [8.417, 1.411, 15.93], [6.215, 6.412, 18.096], [5.305, 0.237, 13.915], [2.52, 9.573, 14.58], [5.451, 3.969, 15.17], [4.35, 1.893, 16.46], [1.104, 0.613, 13.993], [6.393, 3.001, 14.957], [4.431, 4.218, 14.275], [9.83, 7.829, 15.843], [2.715, 9.01, 16.72], [6.22, 0.986, 15.875], [6.583, 6.84, 15.981], [10.024, 2.404, 13.072], [4.355, 8.666, 13.836]]}, "run_times": ["melt and quench of 2 cells with the learned potential PET-MAD, 64 runs (164 atoms): 1,966 to 5,581 s each on 4 vCPUs (AMD EPYC, Intel Xeon).", "r²SCAN relaxation, 127 runs (164 atoms): 121 to 955 s each on 16 vCPUs (AMD EPYC, Intel Xeon).", "HSE06 single point, 4 runs (164 atoms): 541 to 671 s each on 16 vCPUs (AMD EPYC)."]}